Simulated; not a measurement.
{"formula": "AuRh5Se8", "space_group": "F-43m", "property": "band gap", "method": {"name": "HSE06, without phonons or spin–orbit coupling", "program": "dft", "known_error": "In our tests HSE06 left no gap in two magnets that are measured to have one of about 1 eV or more."}, "notes": ["The calculation keeps the crystal's symmetry, so it could miss a gap that needs orbitals or charges to order, or atoms to pair.", "Spin–orbit coupling, which is left out, can open a gap in a partly filled 4d or 5d shell.", "An atomic sphere holds only a third to three quarters of a 4d or 5d ion's spin.", "The remaining notes are on the crystal's structure and ground state.", "The magnetic orders were compared without spin–orbit coupling, which is strong on Rh, and can change which is lowest."], "caution": "The crystal's structure or ground state is in some doubt; see the notes after the results.", "values": {"band_gap_eV": 0.0, "sizes_of_the_largest_moments_within_atomic_spheres_μB": {"Rh": 1.09}}, "structure": {"cell": {"a": 10.432}, "sites": [["Au", "4a", 0, 0, 0], ["Rh", "4c", 0.25, 0.25, 0.25], ["Rh", "16e", 0.6253, 0.6253, 0.6253], ["Se", "16e", 0.3844, 0.3844, 0.3844], ["Se", "16e", 0.8607, 0.8607, 0.8607]], "relaxed_in": "r²SCAN", "starting_structure": "a calculated one from the Alexandria database"}, "ground_state": {"method": "r²SCAN", "program": "dft", "energy_above_hull_meV_per_atom": 54, "band_gap_eV": 0.0, "band_gap_with_spin_orbit_eV": 0.0, "magnetic_order": "antiferromagnetic"}, "notes_on_the_results": {"notes": ["The remaining notes are on the crystal's structure and ground state.", "DFT often gives a metal weak moments that the real one lacks, so this one's may not be real."]}, "run_times": {"this_property": ["HSE06 single point with band energies, 2 runs (28 atoms, 18 k-points, bands at 8 k-points, spin-polarised): 2.7 to 2.8 min each on 32 vCPUs (AMD EPYC).", "PBEsol+U single point, 4 runs (28 atoms, 4 k-points, spin-polarised): 29 to 44 s each on 4 vCPUs (Intel Xeon), summing to 2.5 min.", "PBEsol+U search for the lowest filling of the orbitals (28 atoms, 4 k-points, spin-polarised, light settings): 4.2 min on 4 vCPUs (Intel Xeon).", "Together these used 3.3 vCPU-hours."]}}